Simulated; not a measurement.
{"formula": "Ti3ZnGa4", "space_group": "Pmna", "property": "relaxed structure and formation energy", "method": {"name": "r²SCAN", "program": "dft", "known_error": "On alloys and other crystals with few anions or none in our tests, it missed measured formation enthalpies by 0.05 eV per atom and volumes by 1.5% on average. Its competing phases and elements may have used any of our builds. Put on one zero, their energies agreed within 0.13 meV per atom in nine of ten, but about one magnetic run in fifty ended in another state."}, "notes": ["A learned potential took the relaxation's first steps, and DFT finished it. No distortion of lower symmetry was looked for, except any that an order of spins or orbitals brings, so the crystal may be unstable against one.", "The hull is built from a list of measured and predicted phases of these elements, in the same method. Most of those were relaxed by a learned potential and then loosely by DFT, which in a few left the potential's cell as it was.", "In our tests the cohesive energies of 22 transition metals missed by 0.4 eV per atom on average, and a compound carries its elements' errors in proportion.", "The states at the Fermi level are averaged over about 0.1 eV.", "A label such as Ti1 counts that element's sites, in the structure's order.", "The formation energy is relative to ω-Ti (lower in r²SCAN than its usual form), hcp Zn and α-Ga.", "Our list of phases has no other structure of this formula, so none was compared.", "r²SCAN can give a metal moments that are too large, or that the real one lacks, and can choose the wrong order."], "caution": "Some of these results are doubtful; see the notes after them.", "structure": {"cell": {"a": 8.047, "b": 5.519, "c": 5.553}, "sites": [["Ti", "2a", 0, 0, 0], ["Ti", "4g", 0.25, 0.2535, 0.25], ["Zn", "2c", 0.5, 0.5, 0], ["Ga", "2b", 0.5, 0, 0], ["Ga", "2d", 0, 0.5, 0], ["Ga", "4g", 0.25, 0.7599, 0.25]], "relaxed_in": "r²SCAN", "before_relaxation": {"source": "a calculated one from the Alexandria database", "space_group": "Pmna", "cell": {"a": 8.114, "b": 5.551, "c": 5.591}, "sites": [["Ti", "2a", 0, 0, 0], ["Ti", "4g", 0.25, 0.254, 0.25], ["Zn", "2c", 0.5, 0.5, 0], ["Ga", "2b", 0.5, 0, 0], ["Ga", "2d", 0, 0.5, 0], ["Ga", "4g", 0.25, 0.7616, 0.25]]}}, "values": {"formation_energy_eV_per_atom": -0.414, "energy_above_hull_meV_per_atom": 68, "cohesive_energy_eV_per_atom": 3.77, "band_gap_eV": 0.0, "states_at_fermi_level_per_eV_per_atom": 0.48, "unenhanced_sommerfeld_coefficient_mJ_per_K2_per_mol_of_atoms": 1.13, "density_g_per_cm3": 6.57, "volume_Å3_per_atom": 15.42, "magnetic_order": "antiferromagnetic", "kind_of_order_is_decided_in_this_method": false, "net_moment_μB_per_formula_unit": 0.0, "dimensions_of_bonding": 3, "is_polar": false, "nearest_neighbours_Å": {"Ti–Ga": 2.72, "Zn–Ga": 2.76}, "neighbours": {"Ti1": "8 Ga (2 at 2.76 and 6 at 2.78 Å) and 4 Ti at 2.82 Å [cuboctahedron]", "Ti2": "8 Ga at 2.72 to 2.82 Å, 2 Zn at 2.80 Å and 2 Ti at 2.82 Å [cuboctahedron]", "Zn": "8 Ga (2 at 2.76, 2 at 2.78 and 4 at 2.83 Å) and 4 Ti at 2.80 Å [cuboctahedron]", "Ga1": "2 Zn at 2.76 Å, 6 Ti (2 at 2.78 and 4 at 2.82 Å) and 4 Ga at 2.78 Å [cuboctahedron]", "Ga2": "6 Ti (2 at 2.76 and 4 at 2.80 Å), 2 Zn at 2.78 Å and 4 Ga at 2.83 Å [cuboctahedron]", "Ga3": "6 Ti (1 at 2.72, 4 at 2.78 and 1 at 2.80 Å), 4 Ga (2 at 2.78 and 2 at 2.83 Å) and 2 Zn at 2.83 Å [cuboctahedron]"}, "lowest_mixture_of_other_formulas": [{"formula": "Ti2ZnGa3", "space_group": "Cmmm", "share_of_atoms": 0.75, "formation_energy_eV_per_atom": -0.466, "structure_is_from": "Alexandria"}, {"formula": "TiGa", "space_group": "P4/mmm", "share_of_atoms": 0.25, "formation_energy_eV_per_atom": -0.527, "structure_is_from": "the Materials Project"}], "energy_above_that_mixture_meV_per_atom": 68}, "notes_on_the_results": {"notes": ["The magnetic order is undecided, since the lowest states are too close to rank with confidence."]}, "run_times": {"relaxation_and_ground_state": ["The learned potential PET-MAD, first guess at the structure, which DFT may not use (16 atoms): 12 s on 4 vCPUs (AMD EPYC).", "r²SCAN single point, 2 runs (16 atoms): 15 s (150 k-points, light settings) and 16 s (36 k-points, spin-polarised) on 4 vCPUs (AMD EPYC).", "r²SCAN single point, 17 runs (spin-polarised): from 11 s (16 atoms, 150 k-points, light settings) to 1.9 min (32 atoms, 192 k-points) on 16 vCPUs, summing to 10 min.", "r²SCAN relaxation, 3 runs (spin-polarised, 4 steps): from 19 s (16 atoms, 150 k-points) to 95 s (32 atoms, 96 k-points) on 16 vCPUs (AMD EPYC), summing to 2.3 min.", "r²SCAN single point with band energies (32 atoms, 192 k-points, bands at 92 k-points, spin-polarised): 2.9 min on 16 vCPUs (AMD EPYC).", "Together these used 4.1 vCPU-hours."]}}